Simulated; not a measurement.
{"formula": "Ba2Sr3Al9", "space_group": "R-3m", "property": "Bader charges", "method": {"name": "r²SCAN, with Bader's analysis of the density", "program": "our DFT code", "known_error": "In our tests on over 100 crystals, our DFT code's and VASP's mean charges of an element differed by 0.01 e in the median, and by about 0.3 e at most, in perchlorates, where our DFT code's match a calculation with all the electrons."}, "notes": ["Sites are numbered by element in the order of the structure's list, and are given only where an element's atoms differ by 0.05 e or more.", "A Bader charge is not an oxidation state: in a salt it's usually smaller, and in an alloy it also counts how the atoms share the space.", "Our own script averages the atoms' charges, and gives any maximum of the density on a bond between two like atoms of a non-metal or metalloid to those atoms.", "Electrons between the atoms, as in an electride, count as an atom's unless the density has a maximum there."], "values": {"mean_charges_e": {"Ba": 0.99, "Sr": 1.25, "Al": -0.64}, "charges_of_unlike_sites_e": {"Sr1": 1.3, "Sr2": 1.23, "Al1": -0.52, "Al2": -0.94, "Al3": -0.56}, "mean_basin_volumes_Å3": {"Ba": 28.8, "Sr": 21.2, "Al": 27.6}}, "structure": {"cell": {"a": 5.934, "c": 36.366}, "sites": [["Ba", "6c", 0, 0, 0.2834], ["Sr", "3a", 0, 0, 0], ["Sr", "6c", 0, 0, 0.1835], ["Al", "3b", 0, 0, 0.5], ["Al", "6c", 0, 0, 0.3796], ["Al", "18h", 0.1628, 0.8372, 0.1031]], "relaxed_in": "r²SCAN", "starting_structure": "a calculated one, made by putting other elements into a structure from the Materials Project or the Crystallography Open Database and relaxing it with the learned potential PET-OMat"}, "ground_state": {"method": "r²SCAN", "program": "our DFT code", "energy_above_hull_meV_per_atom": 19, "magnetic_order": "none"}, "run_times": {"this_property": ["Our DFT code, r²SCAN single point with Bader charges (14 atoms, 338 k-points): 14 s on 16 vCPUs (AMD EPYC)."]}}